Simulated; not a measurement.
{"formula": "Ti5GaAs2", "space_group": "I4/mcm", "property": "relaxed structure and formation energy", "method": {"name": "r²SCAN", "program": "dft", "known_error": "On compounds other than oxides and halides in our tests, it missed measured formation enthalpies by 0.06 eV per atom and volumes by 1.6% on average. Its competing phases and elements may have used any of our builds. Put on one zero, their energies agreed within 0.13 meV per atom in nine of ten, but about one magnetic run in fifty ended in another state."}, "notes": ["A learned potential took the relaxation's first steps, and DFT finished it. No distortion of lower symmetry was looked for, except any that an order of spins or orbitals brings, so the crystal may be unstable against one.", "The hull is built from a list of measured and predicted phases of these elements, in the same method. Most of those were relaxed by a learned potential and then loosely by DFT, which in a few left the potential's cell as it was.", "In our tests the cohesive energies of 22 transition metals missed by 0.4 eV per atom on average, and a compound carries its elements' errors in proportion.", "The states at the Fermi level are averaged over about 0.1 eV.", "A label such as Ti1 counts that element's sites, in the structure's order.", "Our list of phases has no other structure of this formula, so none was compared."], "values": {"formation_energy_eV_per_atom": -0.851, "energy_above_hull_meV_per_atom": 0, "cohesive_energy_eV_per_atom": 4.85, "band_gap_eV": 0.0, "states_at_fermi_level_per_eV_per_atom": 0.53, "unenhanced_sommerfeld_coefficient_mJ_per_K2_per_mol_of_atoms": 1.24, "density_g_per_cm3": 6.07, "volume_Å3_per_atom": 15.69, "magnetic_order": "none", "dimensions_of_bonding": 3, "is_polar": false, "nearest_neighbours_Å": {"Ga–Ga": 2.54, "Ti–Ti": 2.54, "Ti–As": 2.59}, "neighbours": {"Ti1": "10 Ti (2 at 2.54 and 8 at 3.15 Å) and 4 As at 2.59 Å [TiAs₄ tetrahedron, angles 104 to 121°]", "Ti2": "4 As (1 at 2.65, 1 at 2.66 and 2 at 2.91 Å), 2 Ga at 2.66 Å and 9 Ti at 2.80 to 3.31 Å", "Ga": "2 Ga at 2.54 Å and 8 Ti at 2.66 Å", "As": "10 Ti at 2.59 to 2.91 Å"}, "lowest_mixture_of_other_formulas": [{"formula": "Ti10Ga3As3", "space_group": "P-62m", "share_of_atoms": 0.615, "formation_energy_eV_per_atom": -0.764, "structure_is_by_analogy": true}, {"formula": "Ti12As7", "space_group": "P-6", "share_of_atoms": 0.365, "formation_energy_eV_per_atom": -0.997, "structure_is_from": "our own calculations"}, {"formula": "TiGa", "space_group": "P4/mmm", "share_of_atoms": 0.019, "formation_energy_eV_per_atom": -0.527, "structure_is_from": "the Materials Project"}], "energy_above_that_mixture_meV_per_atom": -7}, "structure": {"cell": {"a": 9.945, "c": 5.077}, "sites": [["Ti", "4b", 0, 0.5, 0.25], ["Ti", "16k", 0.0792, 0.2217, 0], ["Ga", "4a", 0, 0, 0.25], ["As", "8h", 0.1609, 0.6609, 0]], "relaxed_in": "r²SCAN", "before_relaxation": {"source": "a guess, made by putting other elements into another crystal's structure, and relaxing or resizing it with learned potentials", "space_group": "I4/mcm", "cell": {"a": 9.975, "c": 5.04}, "sites": [["Ti", "4b", 0, 0.5, 0.25], ["Ti", "16k", 0.0783, 0.2217, 0], ["Ga", "4a", 0, 0, 0.25], ["As", "8h", 0.1606, 0.6606, 0]]}}, "notes_on_the_results": {"notes": ["Through its 4 As, Ti1 shares edges with 10 Ti, and corners with 16 Ti (Ti–As–Ti 120 to 138°). Through its 4 As, Ti2 shares a face with 1 Ti, edges with 8 Ti, and corners with 17 Ti (Ti–As–Ti 77 to 170°). That count leaves out Ga.", "The formation energy is relative to ω-Ti (lower in r²SCAN than its usual form), α-Ga and black As (not its usual form).", "The relaxed crystal is itself among the listed phases, one built by analogy with a form of Ti₅GaSb₂.", "No lower state came from starting with parallel or opposed spins. The first, coarse run had moments, which died in the relaxation."]}, "run_times": {"relaxation_and_ground_state": ["The learned potential PET-MAD, first guess at the structure, which DFT may not use (16 atoms): 11 s on 4 vCPUs (Intel Xeon).", "r²SCAN single point, 8 runs (16 atoms): from 13 s (45 k-points, spin-polarised) to 42 s (160 k-points, spin-polarised, light settings) on 4 vCPUs, summing to 3.1 min.", "r²SCAN single point, 4 runs (32 atoms, spin-polarised, light settings): from 18 s (80 k-points) to 56 s (96 k-points) on 16 vCPUs (AMD EPYC), summing to 2.0 min.", "r²SCAN relaxation, 2 runs (16 atoms, 160 k-points, spin-polarised, 6 steps): 16 to 18 s each on 16 vCPUs (AMD EPYC).", "r²SCAN single point with band energies (16 atoms, 180 k-points, bands at 129 k-points): 16 s on 16 vCPUs (AMD EPYC).", "Together these used 58 vCPU-minutes."]}}